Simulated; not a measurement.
{"formula": "YTaO4", "space_group": "P2_1/c", "property": "elastic stiffness", "method": {"name": "r²SCAN, from the stresses under strains of about 1% with the atoms relaxed, at 0 K", "program": "dft", "known_error": "In our tests of r²SCAN on semiconductors and insulators without moments, the bulk modulus was typically 6% from the measured one (167 crystals), and the shear modulus 4%, mostly too high (57)."}, "notes": ["The constants are the independent ones, in Voigt's notation, with x along a and y in the plane of a and b.", "The values leave out spin–orbit coupling.", "The remaining notes are on the crystal's structure and ground state.", "In a wide-gap oxide of Ti, V, Nb, Ta, Mo or W, the gap in r²SCAN is typically 0 to 15% below the measured edge of absorption, by our tests."], "caution": "Some of these results are doubtful; see the notes after them.", "values": {"bulk_modulus_GPa": null, "shear_modulus_GPa": null, "young_modulus_GPa": null, "poisson_ratio": null, "elastically_stable": null, "elastic_constants_GPa": {"C11": 217, "C12": 85.5, "C13": 89.8, "C22": 307, "C23": 110, "C33": 317, "C44": 108, "C55": 73.2, "C66": 0.1, "C15": 25.5, "C25": 27.6, "C35": -0.8, "C46": 1.6}, "density_g_per_cm3": 7.44}, "measured": ["Measured on YTaO4 (phase not stated): density 7.5 g/cm³ (Nb-activated phosphor)."], "structure": {"cell": {"a": 7.515, "b": 5.311, "c": 7.542, "beta": 98.26}, "sites": [["Y", "4e", 0.146, 0.2218, 0.3897], ["Ta", "4e", 0.336, 0.7295, 0.1856], ["O", "4e", 0.1112, 0.5127, 0.1705], ["O", "4e", 0.1743, 0.0014, 0.1195], ["O", "4e", 0.3317, 0.6278, 0.9365], ["O", "4e", 0.4336, 0.0976, 0.8097]], "relaxed_in": "r²SCAN", "starting_structure": "a calculated one from the Alexandria database"}, "ground_state": {"method": "r²SCAN", "program": "dft", "energy_above_hull_meV_per_atom": 21, "magnetic_order": "none"}, "notes_on_the_results": {"notes": ["Hill's mean would give a bulk modulus of 151 GPa and a shear modulus of 36.7 GPa. Those may be far off, and don't count as results, since the strain ε₆ costs too little to tell whether the crystal is mechanically stable.", "The remaining notes are on the crystal's structure and ground state.", "The crystal lies 21 meV per atom above another structure of this formula, a measured one (COD 1535553) in space group P2/c."]}, "run_times": {"this_property": ["r²SCAN relaxation in a fixed cell for the elastic constants, 9 runs (24 atoms, 72 k-points): from 17 s (5 steps) to 30 s (6 steps) on 16 vCPUs (AMD EPYC), summing to 3.5 min."]}}